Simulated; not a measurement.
{"formula": "Zr2MoPd", "space_group": "P4/mmm", "property": "relaxed structure and formation energy", "method": {"name": "r²SCAN", "program": "dft", "known_error": "On alloys and other crystals with few anions or none in our tests, it missed measured formation enthalpies by 0.05 eV per atom and volumes by 1.5% on average. Its competing phases and elements may have used any of our builds. Put on one zero, their energies agreed within 0.13 meV per atom in nine of ten, but about one magnetic run in fifty ended in another state."}, "notes": ["A learned potential took the relaxation's first steps, and DFT finished it. No distortion of lower symmetry was looked for, except any that an order of spins or orbitals brings, so the crystal may be unstable against one.", "The hull is built from a list of measured and predicted phases of these elements, in the same method. Most of those were relaxed by a learned potential and then loosely by DFT, which in a few left the potential's cell as it was.", "In our tests the cohesive energies of 22 transition metals missed by 0.4 eV per atom on average, and a compound carries its elements' errors in proportion.", "The states at the Fermi level are averaged over about 0.1 eV.", "The formation energy is relative to ω-Zr (lower in r²SCAN than its usual form), bcc Mo and fcc Pd (ferromagnetic in r²SCAN, unlike the real metal; the moments lower that metal by about 10 meV per Pd atom)."], "structure": {"cell": {"a": 4.67, "c": 3.375}, "sites": [["Zr", "2e", 0, 0.5, 0.5], ["Mo", "1a", 0, 0, 0], ["Pd", "1c", 0.5, 0.5, 0]], "relaxed_in": "r²SCAN", "before_relaxation": {"source": "a calculated one from the Alexandria database", "space_group": "P4/mmm", "cell": {"a": 4.703, "c": 3.374}, "sites": [["Zr", "2e", 0, 0.5, 0.5], ["Mo", "1a", 0, 0, 0], ["Pd", "1c", 0.5, 0.5, 0]]}}, "values": {"formation_energy_eV_per_atom": -0.342, "energy_above_hull_meV_per_atom": 66, "cohesive_energy_eV_per_atom": 5.62, "band_gap_eV": 0.0, "states_at_fermi_level_per_eV_per_atom": 0.82, "unenhanced_sommerfeld_coefficient_mJ_per_K2_per_mol_of_atoms": 1.92, "density_g_per_cm3": 8.68, "volume_Å3_per_atom": 18.4, "magnetic_order": "none", "dimensions_of_bonding": 3, "is_polar": false, "nearest_neighbours_Å": {"Zr–Mo": 2.88, "Zr–Pd": 2.88}, "neighbours": {"Zr": "4 Mo at 2.88 Å, 4 Pd at 2.88 Å and 6 Zr (4 at 3.30 and 2 at 3.38 Å)", "Mo": "8 Zr at 2.88 Å, 4 Pd at 3.30 Å and 2 Mo at 3.38 Å", "Pd": "8 Zr at 2.88 Å, 4 Mo at 3.30 Å and 2 Pd at 3.38 Å"}, "lowest_mixture_of_other_formulas": [{"formula": "ZrMo2", "space_group": "Fd-3m", "share_of_atoms": 0.375, "formation_energy_eV_per_atom": -0.13, "structure_is_from": "the Materials Project"}, {"formula": "Zr2Pd", "space_group": "I4/mmm", "share_of_atoms": 0.375, "formation_energy_eV_per_atom": -0.49, "structure_is_from": "the Materials Project"}, {"formula": "ZrPd", "space_group": "Cmcm", "share_of_atoms": 0.25, "formation_energy_eV_per_atom": -0.68, "structure_is_from": "the Materials Project"}], "energy_above_that_mixture_meV_per_atom": 61}, "notes_on_the_results": {"notes": ["The crystal lies 66 meV per atom above another structure of this formula, one from OQMD in space group P4/mmm too but with its atoms arranged differently. That structure has a formation energy of −0.408 eV per atom and 18.5 Å³ per atom, and is listed with 4 atoms in its primitive cell. On its own mesh of k-points, that structure's gap is zero in r²SCAN.", "No lower state came from starting with parallel or opposed spins."]}, "run_times": {"relaxation_and_ground_state": ["The learned potential PET-MAD, first guess at the structure, which DFT may not use (4 atoms): 7 s on 4 vCPUs (AMD EPYC).", "r²SCAN single point, 15 runs: from 6 s (4 atoms, 432 k-points, light settings) to 28 s (8 atoms, 216 k-points, spin-polarised, light settings) on 4 vCPUs (Intel Xeon), summing to 3.4 min.", "r²SCAN relaxation (4 atoms, 504 k-points, 5 steps): 15 s on 4 vCPUs (Intel Xeon).", "r²SCAN relaxation (4 atoms, 2,744 k-points, 5 steps): 6 s on 16 vCPUs (AMD EPYC).", "r²SCAN single point with band energies (4 atoms, 588 k-points, bands at 265 k-points): 18 s on 4 vCPUs (Intel Xeon).", "Together these used 18 vCPU-minutes."]}}